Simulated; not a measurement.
{"formula": "ScAgSn2", "space_group": "P4/mmm", "property": "Mössbauer parameters", "of": {"nucleus": "119Sn"}, "method": {"name": "r²SCAN", "program": "dft", "known_error": "In our tests its isomer shifts missed 27 measured ones by 0.12 mm/s on average, and its splittings were typically a quarter off, and too large for tin(II)."}, "notes": ["The parameters are for atoms at rest. Velocities are for the γ ray of 23.87 keV. The splitting has the sign of eQVzz, for the excited level's tabulated quadrupole moment Q of −132 mb (Stone, IAEA, INDC(NDS)-0833, 2021).", "The isomer shift is against CaSnO₃ or SnO₂, from the density at the nucleus by a straight line that is fitted to the measured shifts of 27 sites. How well it ranks similar crystals hasn't been tested.", "Spin–orbit coupling is left out, which can move the gradients at and beside Sn. In our tests it moved some heavy elements' by next to nothing, and Bi's in Bi₂Se₃ by over half.", "The remaining notes are on the crystal's structure and ground state.", "r²SCAN puts grey tin, the reference for Sn, about 0.1 eV per atom too far below white tin, the metal (against the real difference in Mehl et al., arXiv:2010.07168). So a metal's formation energy can be about 0.1 eV too high for each Sn atom, as our fit to measured intermetallics also finds, with a wide scatter. That changes its energy above the hull only where elemental Sn is a competing phase."], "values": {"sites": {"Sn": {"isomer_shift_mm_per_s": 2.21, "quadrupole_splitting_mm_per_s": -1.59, "Vzz_1e21_V_per_m2": 18.3, "asymmetry": 0.53, "Vzz_axis": "at right angles to c"}}}, "structure": {"cell": {"a": 4.54, "c": 4.189}, "sites": [["Sc", "1a", 0, 0, 0], ["Ag", "1c", 0.5, 0.5, 0], ["Sn", "2e", 0, 0.5, 0.5]], "relaxed_in": "r²SCAN", "starting_structure": "a calculated one, made by putting other elements into a structure from the Materials Project or the Crystallography Open Database and relaxing it with the learned potential PET-OMat"}, "ground_state": {"method": "r²SCAN", "program": "dft", "energy_above_hull_meV_per_atom": 55, "magnetic_order": "none"}, "notes_on_the_results": {"notes": ["By Löwdin's projections, Sn's valence shell holds 1.52 s and 2.94 p electrons, of which the p orbital along the axis of Vzz holds 0.83 electrons, and the two across it 1.05 each on average. These counts move charge from anions to cations, so they compare only between sites with like neighbours, and to about 0.03 electron. In our tests such counts followed large changes of a gradient, but not always those of about 10%. In a few test crystals an s electron was worth about +3.6 mm/s of shift, and a p electron −0.4."]}, "run_times": {"this_property": ["r²SCAN single point with electric field gradients (4 atoms, 11,664 k-points): 17 s on 16 vCPUs (AMD EPYC).", "r²SCAN single point with electric field gradients (4 atoms, 4,394 k-points): 24 s on 4 vCPUs (AMD EPYC).", "r²SCAN single point (4 atoms, 2,420 k-points): 18 s on 4 vCPUs (AMD EPYC).", "Together these used 7.3 vCPU-minutes."]}}